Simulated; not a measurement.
{"formula": "CsAlTiO4", "space_group": "Imm2", "property": "effective masses", "method": {"name": "r²SCAN without spin–orbit coupling or phonons, as the bare bands' conductivity masses, averaged over each edge's carriers at 300 K", "program": "The DFT code and BoltzTraP2 26.3.1"}, "notes": ["A carrier's mass is the harmonic mean over directions.", "The distance to the next band is the least at one k-point, among the states within 0.1 eV of the edge.", "A density-of-states mass gives the effective density of states at 300 K, and can lie under the conductivity mass where a band isn't parabolic.", "Coordinates of k are in the reciprocal axes of the conventional cell.", "The remaining notes are on the crystal's structure and ground state.", "In a wide-gap oxide of Ti, V, Nb, Ta, Mo or W, the gap in r²SCAN is typically 0 to 15% below the measured edge of absorption, by our tests."], "caution": "Some of these results are doubtful; see the notes after them.", "values": {"electron_mass_mₑ": 26, "electron_masses_by_direction_mₑ": {"along a": 15, "along b": 34, "along c": 43}, "electron_density_of_states_mass_mₑ": 22, "effective_density_of_conduction_states_at_300_K_per_cm3": 2.6e+21, "conduction_bottom_at": "zone-boundary point k = (0.5, 0.5, 0.5)", "distance_to_the_next_conduction_band_eV": 0.0, "hole_mass_mₑ": 10, "hole_masses_by_direction_mₑ": {"along a": 5.5, "along b": 17, "along c": 19}, "hole_density_of_states_mass_mₑ": 13, "effective_density_of_valence_states_at_300_K_per_cm3": 1.2e+21, "valence_top_at": "zone-boundary point k = (0, 0.5, 0.5)", "distance_to_the_next_valence_band_eV": 0.02}, "structure": {"cell": {"a": 5.753, "b": 8.971, "c": 9.985}, "sites": [["Cs", "2a", 0, 0, 0], ["Cs", "2b", 0, 0.5, 0.0989], ["Al", "4d", 0, 0.187, 0.3726], ["Ti", "4d", 0, 0.2961, 0.7126], ["O", "2a", 0, 0, 0.3426], ["O", "2b", 0, 0.5, 0.704], ["O", "4d", 0, 0.2258, 0.5451], ["O", "8e", 0.2468, 0.2728, 0.3]], "relaxed_in": "r²SCAN", "starting_structure": "a calculated one from the Materials Project"}, "ground_state": {"method": "r²SCAN", "program": "dft", "energy_above_hull_meV_per_atom": 13, "magnetic_order": "none"}, "notes_on_the_results": {"notes": ["The remaining notes are on the crystal's structure and ground state.", "The crystal lies 13 meV per atom above another structure of this formula, one built by analogy with a form of CsAlSiO₄, in space group Pna2_1."], "on_the_method": {"known_error": "We have no test on bands as narrow as its electrons' and holes', whose masses depend strongly on the functional, and whose real carriers often hop as small polarons."}}, "run_times": {"this_property": ["r²SCAN single point with band energies (14 atoms, 45 k-points, bands at 51 k-points): 29 s on 4 vCPUs (Intel Xeon).", "r²SCAN single point with band energies, 3 runs (14 atoms, 45 k-points): from 15 s (bands at 239 k-points) to 33 s (bands at 320 k-points) on 16 vCPUs (Intel Xeon), summing to 72 s.", "BoltzTraP2, band interpolation and Boltzmann transport (14 atoms, 6 bands, 250 irreducible k-points): 5 s on 4 vCPUs (AMD EPYC).", "Together these used 21 vCPU-minutes."]}}